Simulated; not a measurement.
{"formula": "RaSb", "space_group": "P-62m", "property": "electric field gradients and quadrupole couplings", "method": {"name": "r²SCAN+rVV10", "program": "dft", "known_error": "In our tests on 74 crystals, 83 quadrupole couplings of various elements lay typically 10% from the measured ones, and within 25% four times in five, though small ones can be far off."}, "notes": ["The gradients are for atoms at rest. Vzz is the tensor's principal value of largest size. A coupling is the size of eQVzz/h, for the isotope's tabulated quadrupole moment Q (Stone, IAEA, INDC(NDS)-0833, 2021). A site's number counts its element's sites in the structure's order.", "Spin–orbit coupling is left out, which can move the gradients at and beside Sb. In our tests it moved some heavy elements' by next to nothing, and Bi's in Bi₂Se₃ by over half.", "We haven't compared a gradient at Ra1 and Ra2 with measurement, so the known error doesn't cover it.", "The remaining notes are on the crystal's structure and ground state.", "Nearly all the compounds of Ra from which the hull is built are copies of like elements' compounds, so a missing competing phase is likelier than usual.", "With spin–orbit coupling a gap in r²SCAN+rVV10 is usually too narrow, so it needn't be nearer the real one than the gap without."], "caution": "The crystal's structure or ground state is in some doubt; see the notes after the results.", "structure": {"cell": {"a": 9.521, "c": 7.094}, "sites": [["Ra", "3f", 0.3105, 0, 0], ["Ra", "3g", 0.6453, 0, 0.5], ["Sb", "2e", 0, 0, 0.2981], ["Sb", "4h", "1/3", "2/3", 0.2075]], "relaxed_in": "r²SCAN+rVV10", "starting_structure": "a guess, made by putting other elements into another crystal's structure, with its cell estimated from like compounds, by learned potentials and a fit to DFT's volumes"}, "values": {"sites": {"Ra1": {"Vzz_1e21_V_per_m2": -4.74, "asymmetry": 0.24}, "Ra2": {"Vzz_1e21_V_per_m2": -6.85, "asymmetry": 0.31}, "Sb1": {"Vzz_1e21_V_per_m2": 43.4, "asymmetry": 0.0, "Vzz_axis": "along c (towards a neighbouring Sb)", "isotope": "121Sb", "quadrupole_coupling_size_MHz": 569, "highest_NQR_line_MHz": 171}, "Sb2": {"Vzz_1e21_V_per_m2": 47.0, "asymmetry": 0.0, "Vzz_axis": "along c (towards a neighbouring Sb)", "isotope": "121Sb", "quadrupole_coupling_size_MHz": 617, "highest_NQR_line_MHz": 185}}}, "ground_state": {"method": "r²SCAN+rVV10", "program": "dft", "energy_above_hull_meV_per_atom": 13, "magnetic_order": "none"}, "notes_on_the_results": {"notes": ["By Löwdin's projections, Sb1's p orbital along the axis of Vzz holds 0.93 electrons, and the two across it 1.42 each on average; Sb2's p orbital along the axis of Vzz holds 0.91 electrons, and the two across it 1.42 each on average. These counts move charge from anions to cations, so they compare only between sites with like neighbours, and to about 0.03 electron. In our tests such counts followed large changes of a gradient, but not always those of about 10%.", "The remaining notes are on the crystal's structure and ground state.", "In r²SCAN+rVV10, a gap as narrow as this crystal's is often half the real one, or less."]}, "run_times": {"this_property": ["r²SCAN+rVV10 single point with electric field gradients (12 atoms, 96 k-points): 40 s on 4 vCPUs (AMD EPYC).", "r²SCAN+rVV10 single point (12 atoms, 96 k-points): 64 s on 4 vCPUs (AMD EPYC).", "Together these used 6.9 vCPU-minutes."]}}